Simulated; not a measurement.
{"formula": "KNa2AsS4", "space_group": "I-42m", "property": "electric field gradients and quadrupole couplings", "method": {"name": "r²SCAN+rVV10", "program": "dft", "known_error": "In our tests on 74 crystals, 83 quadrupole couplings of various elements lay typically 10% from the measured ones, and within 25% four times in five, though small ones can be far off."}, "notes": ["The gradients are for atoms at rest. Vzz is the tensor's principal value of largest size. A coupling is the size of eQVzz/h, for the isotope's tabulated quadrupole moment Q (Stone, IAEA, INDC(NDS)-0833, 2021).", "The remaining notes are on the crystal's structure and ground state.", "The gap in r²SCAN+rVV10 is typically 20 to 30% too narrow, by our tests."], "structure": {"cell": {"a": 7.106, "c": 8.031}, "sites": [["K", "2a", 0, 0, 0], ["Na", "4d", 0, 0.5, 0.25], ["As", "2b", 0, 0, 0.5], ["S", "8i", 0.1798, 0.1798, 0.3496]], "relaxed_in": "r²SCAN+rVV10", "starting_structure": "a calculated one from the Alexandria database"}, "values": {"sites": {"K": {"Vzz_1e21_V_per_m2": -1.12, "asymmetry": 0.0, "isotope": "39K", "quadrupole_coupling_size_MHz": 1.64, "highest_NQR_line_MHz": 0.818}, "Na": {"Vzz_1e21_V_per_m2": 1.57, "asymmetry": 0.0, "isotope": "23Na", "quadrupole_coupling_size_MHz": 3.94, "highest_NQR_line_MHz": 1.97}, "As": {"Vzz_1e21_V_per_m2": 0.7, "asymmetry": 0.0, "Vzz_axis": "along c", "isotope": "75As", "quadrupole_coupling_size_MHz": 5.25, "highest_NQR_line_MHz": 2.63}, "S": {"Vzz_1e21_V_per_m2": 22.1, "asymmetry": 0.02, "isotope": "33S", "quadrupole_coupling_size_MHz": 37.1, "highest_NQR_line_MHz": 18.5}}}, "ground_state": {"method": "r²SCAN+rVV10", "program": "dft", "energy_above_hull_meV_per_atom": 9, "magnetic_order": "none"}, "notes_on_the_results": {"notes": ["By Löwdin's projections, As's p orbital along the axis of Vzz holds 0.92 electrons, and the two across it 0.90 each on average. These counts move charge from anions to cations, so they compare only between sites with like neighbours, and to about 0.03 electron. In our tests an imbalance of under 0.2 electron followed the gradient poorly."]}, "run_times": {"this_property": ["r²SCAN+rVV10 single point with electric field gradients (8 atoms, 192 k-points): 20 s on 4 vCPUs (Intel Xeon).", "r²SCAN+rVV10 single point (8 atoms, 192 k-points): 29 s on 4 vCPUs (Intel Xeon).", "Together these used 3.3 vCPU-minutes."]}}